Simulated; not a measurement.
{"formula": "CaZrGeO5", "space_group": "P-1", "property": "electric field gradients and quadrupole couplings", "method": {"name": "r²SCAN", "program": "dft", "known_error": "In our tests on 74 crystals, 83 quadrupole couplings of various elements lay typically 10% from the measured ones, and within 25% four times in five, though small ones can be far off."}, "notes": ["The gradients are for atoms at rest. Vzz is the tensor's principal value of largest size. A coupling is the size of eQVzz/h, for the isotope's tabulated quadrupole moment Q (Stone, IAEA, INDC(NDS)-0833, 2021). A site's number counts its element's sites in the structure's order.", "The remaining notes are on the crystal's structure and ground state.", "The gap in r²SCAN is typically 20 to 30% too narrow, by our tests."], "caution": "Some of these results are doubtful; see the notes after them.", "values": {"sites": {"Ca": {"Vzz_1e21_V_per_m2": 4.54, "asymmetry": 0.68, "isotope": "43Ca", "quadrupole_coupling_size_MHz": 4.48, "highest_NQR_line_MHz": 0.914}, "Zr1": {"Vzz_1e21_V_per_m2": -15.0, "asymmetry": 0.2, "isotope": "91Zr", "quadrupole_coupling_size_MHz": 63.9, "highest_NQR_line_MHz": 19.0}, "Zr2": {"Vzz_1e21_V_per_m2": -11.2, "asymmetry": 0.43, "isotope": "91Zr", "quadrupole_coupling_size_MHz": 47.7, "highest_NQR_line_MHz": 13.8}, "Ge": {"Vzz_1e21_V_per_m2": 4.57, "asymmetry": 0.9, "isotope": "73Ge", "quadrupole_coupling_size_MHz": 21.6, "highest_NQR_line_MHz": 3.36}, "O1": {"Vzz_1e21_V_per_m2": 7.81, "asymmetry": 0.16, "Vzz_axis": "towards a neighbouring Ge", "isotope": "17O", "quadrupole_coupling_size_MHz": 4.84, "highest_NQR_line_MHz": 1.44}, "O2": {"Vzz_1e21_V_per_m2": -1.28, "asymmetry": 0.59, "Vzz_axis": "at 21° to its shortest bond (to Zr)", "isotope": "17O", "quadrupole_coupling_size_MHz": 0.793, "highest_NQR_line_MHz": 0.224}, "O3": {"Vzz_1e21_V_per_m2": 8.66, "asymmetry": 0.23, "Vzz_axis": "towards a neighbouring Ge", "isotope": "17O", "quadrupole_coupling_size_MHz": 5.36, "highest_NQR_line_MHz": 1.59}, "O4": {"Vzz_1e21_V_per_m2": 9.22, "asymmetry": 0.24, "Vzz_axis": "towards a neighbouring Ge", "isotope": "17O", "quadrupole_coupling_size_MHz": 5.71, "highest_NQR_line_MHz": 1.69}, "O5": {"Vzz_1e21_V_per_m2": 7.53, "asymmetry": 0.04, "Vzz_axis": "towards a neighbouring Ge", "isotope": "17O", "quadrupole_coupling_size_MHz": 4.66, "highest_NQR_line_MHz": 1.4}}}, "structure": {"cell": {"a": 5.579, "b": 5.79, "c": 7.47, "alpha": 104.41, "beta": 101.8, "gamma": 107.27}, "sites": [["Ca", "2i", 0.346, 0.6808, 0.2051], ["Zr", "1a", 0, 0, 0], ["Zr", "1b", 0, 0, 0.5], ["Ge", "2i", 0.3148, 0.6747, 0.7508], ["O", "2i", 0.0736, 0.6628, 0.8729], ["O", "2i", 0.1028, 0.9303, 0.2509], ["O", "2i", 0.2828, 0.3748, 0.6044], ["O", "2i", 0.3113, 0.8912, 0.6253], ["O", "2i", 0.3974, 0.2461, 0.0568]], "relaxed_in": "r²SCAN", "starting_structure": "a calculated one from the Materials Project"}, "ground_state": {"method": "r²SCAN", "program": "dft", "energy_above_hull_meV_per_atom": 10, "magnetic_order": "none"}, "notes_on_the_results": {"notes": ["By Löwdin's projections, O1's p orbital along the axis of Vzz holds 1.56 electrons, and the two across it 1.76 each on average; O3's p orbital along the axis of Vzz holds 1.55 electrons, and the two across it 1.76 each on average; O4's p orbital along the axis of Vzz holds 1.54 electrons, and the two across it 1.76 each on average. These counts move charge from anions to cations, so they compare only between sites with like neighbours, and to about 0.03 electron. They can explain a change of tens of percent in a gradient, but no smaller one.", "Where the asymmetry is near 1, Vzz's sign and axis say little."]}, "run_times": {"this_property": ["r²SCAN single point with electric field gradients (16 atoms, 210 k-points): 7 s on 16 vCPUs (AMD EPYC).", "r²SCAN single point (16 atoms, 210 k-points): 12 s on 16 vCPUs (AMD EPYC).", "Together these used 5.1 vCPU-minutes."]}}